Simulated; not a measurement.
{"formula": "Sc2BrCl3", "space_group": "C2/m", "property": "effective masses", "method": {"name": "r²SCAN+rVV10 without spin–orbit coupling or phonons, as the bare bands' conductivity masses, averaged over each edge's carriers at 300 K", "program": "The DFT code and BoltzTraP2 26.3.1", "known_error": "We have no test on magnets or on bands as narrow as its holes', whose masses depend strongly on the functional, and whose real carriers often hop as small polarons."}, "notes": ["The layers lie in the bc plane.", "A carrier's mass is the harmonic mean over directions.", "The distance to the next band is the least at one k-point, among the states within 0.1 eV of the edge.", "The moments are held in their order, which a real crystal may have lost at 300 K. Another order, even of nearly the same energy, can halve or double a heavy mass.", "Values are capped at 50 mₑ. A heavier mass is only rough, and the interpolation's noise can make it far too light.", "The remaining notes are on the crystal's structure and ground state.", "Without a U, the gap in r²SCAN+rVV10 of a compound with moments on an open d shell can be several times too narrow.", "r²SCAN+rVV10 can choose the wrong magnetic order, or give one to a crystal that really has none."], "caution": "Some of these results are doubtful; see the notes after them.", "values": {"electron_mass_mₑ": 2.6, "electron_masses_by_direction_mₑ": {"along b": 0.87, "at 3° from c": "over 50", "at 3° from the normal to the bc plane": "over 50"}, "electron_mass_within_layers_mₑ": 1.7, "electron_density_of_states_mass_mₑ": 7.7, "effective_density_of_conduction_states_at_300_K_per_cm3": 5.4e+20, "distance_to_the_next_conduction_band_of_its_spin_eV": 0.0, "hole_mass_mₑ": 4.4, "hole_masses_by_direction_mₑ": {"along b": 2.1, "along [101]": 5.0, "at 9° from [10−1]": "over 50"}, "hole_mass_within_layers_mₑ": 3.9, "hole_density_of_states_mass_mₑ": 4.5, "effective_density_of_valence_states_at_300_K_per_cm3": 2.4e+20, "distance_to_the_next_valence_band_of_its_spin_eV": 0.07}, "structure": {"cell": {"a": 14.192, "b": 3.593, "c": 12.468, "beta": 116.68}, "sites": [["Sc", "4i", 0.2504, 0, 0.3949], ["Sc", "4i", 0.2534, 0, 0.8953], ["Br", "4i", 0.3762, 0, 0.7712], ["Cl", "4i", 0.114, 0, 0.9725], ["Cl", "4i", 0.1141, 0, 0.4789], ["Cl", "4i", 0.3554, 0, 0.2621]], "relaxed_in": "r²SCAN+rVV10", "starting_structure": "a calculated one from the Alexandria database"}, "ground_state": {"method": "r²SCAN+rVV10", "program": "dft", "energy_above_hull_meV_per_atom": 31, "magnetic_order": "antiferromagnetic"}, "notes_on_the_results": {"notes": ["Electrons: 0.87 mₑ along b, 62 at 3° from c and over 160 at 3° from the normal to the bc plane, with a harmonic mean of 2.55. Within the layers the mass runs from 0.87 mₑ along b to 62 along c, with a harmonic mean of 1.71. Their density-of-states mass, with all bands and valleys, is 7.71 mₑ. At the edge's own wavevector, the next band of its spin lies 0.06 eV higher. Among the states within 0.1 eV of the edge, that vertical distance falls to zero.", "Holes: 2.15 mₑ along b, 4.96 along [101] and 120 at 9° from [10−1], with a harmonic mean of 4.44. Within the layers the mass runs from 2.15 mₑ along b to 22.9 along c, with a harmonic mean of 3.92. Their density-of-states mass, with all bands and valleys, is 4.49 mₑ. At the edge's own wavevector, the next band of its spin lies 0.20 eV lower. Among the states within 0.1 eV of the edge, that vertical distance falls to about 0.07 eV.", "The gap of these bands, 0.27 eV, is well under HSE06's, 0.78, so their edges may be other states than the real ones, or have other shapes.", "The magnetic cell is twice as large as the crystal's primitive cell. That folds the bands, so the next band can be the same one, brought from another wavevector.", "The remaining notes are on the crystal's structure and ground state.", "Started from a learned potential's guess instead, DFT relaxes the crystal into another form, with space group C2/m and 23.82 Å³ per atom, which is 9 meV per atom lower, and which the energy above the hull doesn't count."]}, "run_times": {"this_property": ["r²SCAN+rVV10 single point with band energies, 7 runs (24 atoms, 80 k-points, spin-polarised): from 21 s (bands at 1 k-point) to 87 s (bands at 320 k-points) on 16 vCPUs (Intel Xeon), summing to 6.8 min.", "BoltzTraP2, band interpolation and Boltzmann transport (24 atoms, 20 bands, 476 irreducible k-points): 18 s on 4 vCPUs (Intel Xeon).", "Together these used 1.8 vCPU-hours."]}}